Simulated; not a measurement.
{"formula": "BaBi2O6", "space_group": "P-31m", "property": "point defect", "of": {"defect": "interstitial Bi"}, "method": {"name": "r²SCAN supercell at one k-point, searched from several starting structures in PBEsol, relaxed in VASP, given its energies by single points in our DFT code, corrected for its size, and set against HSE06's band edges", "program": "VASP 6.6.1 for the supercells' structures, with our DFT code for their energies, our DFT code for the band edges and the permittivity, and pydefect 0.10.1 for the correction", "known_error": "This sort of defect wasn't checked systematically, but donors' levels deeper than 0.1 eV were 0.4 eV from measured ones on average, and anion vacancies' 0.6 eV; formation energies were 0.5 eV off for Schottky and Frenkel pairs, nearly all in halides, and a like calculation of neutral oxygen vacancies was 0.8 eV off. All those tests but the oxygen vacancies' had VASP's energies for the supercells, and not our DFT code's. The cells weren't relaxed again in our DFT code, which would usually change the energies only slightly."}, "notes": ["Charges from +5 to +1 were calculated, in a supercell of 54 atoms whose images lie 9.7 Å apart. There, at one mean-value k-point, away from Γ, VASP relaxed 19 defect structures with PBEsol, and then, with r²SCAN, the best at each charge that the defect held. A relaxation stops, often at its first step in the second functional, once it is predicted to gain under 4 meV more in the first or 8 meV in the second, and that gain is counted. One that runs out of steps may have up to 50 meV left. The size correction (after Kumagai and Oba) uses a static permittivity of 8.3 to 13.0 by axis.", "The remaining notes are on the crystal's structure and ground state.", "The gap in r²SCAN is typically 20 to 30% too narrow, by our tests."], "caution": "Some of these results are doubtful; see the notes after them.", "values": {"host_band_gap_eV": 2.82, "stable_charges": null, "transition_levels": [{"charges": "+3/+1", "above_valence_band_eV": null, "below_conduction_band_eV": null}], "formation_energy_with_fermi_level_at_valence_band_top_eV": {"+3": -4.23, "+2": null, "+1": 0.16}, "formation_energy_with_fermi_level_in_mid_gap_eV": -0.01, "growth_for_these_energies": {"chemical_potentials_from_elements_at_0_K_eV": {"Bi": -3.02}, "in_equilibrium_with": ["solid Ba₂Bi₂O₇ (structure by analogy)", "solid Bi₄O₇ from the Materials Project"]}}, "structure": {"cell": {"a": 5.606, "c": 5.779}, "sites": [["Ba", "1a", 0, 0, 0], ["Bi", "2d", "1/3", "2/3", 0.5], ["O", "6k", 0.3805, 0, 0.295]], "relaxed_in": "r²SCAN", "starting_structure": "a calculated one, made by putting other elements into a structure from the Materials Project or the Crystallography Open Database and relaxing it with the learned potential PET-OMat"}, "ground_state": {"method": "r²SCAN", "program": "our DFT code", "energy_above_hull_meV_per_atom": 0, "magnetic_order": "none"}, "notes_on_the_results": {"notes": ["Aligned by the mean electrostatic potential, HSE06's valence-band top lies 0.74 eV below r²SCAN's, and its conduction-band bottom 0.20 eV above r²SCAN's, whose gap is 1.87 eV with the supercell's settings. These values leave out spin–orbit coupling, which widens the ground state's gap by 0.03 eV. Unless it is said below, a deep level stays put while those edges move, so its depth changes by that edge's shift.", "The formation energies and levels are from single points in our DFT code with r²SCAN, at the same k-point, on the structures that VASP relaxed: the perfect cell's and the defect's at charges of +5, +4, +3, +2 and +1. The elements' energies are our DFT code's too, as the chemical potentials are. The structures, the spins, the orbitals that decide which states count, the band masses and the relaxation that follows a capture are VASP's. So are r²SCAN's own gap and band edges above.", "A charge between +3 and +1 may be stable too. It isn't known whether the defect can turn negative.", "At a charge of +3, it has 6 O at 2.36 Å. At a charge of +1, it has 3 O at 2.18 Å, and one Bi atom has moved 0.8 Å away from it. At a charge of +5, it has 6 O at 2.18 Å.", "By these energies the crystal can't form from O₂ at 1000 K and 1 bar (−1.10 eV for O), so the growth that needs the least of that gas is taken, whether or not it is the best. From its element at 0 K, whatever else that would form, it costs 3.02 eV less.", "The following capture's numbers are only for information, and aren't settled, since the energy of one of its two charges isn't. At a charge of +5 the defect can capture an electron from the conduction-band bottom, which frees 1.75 eV. The atoms then move, by 2.8 amu^½ Å in mass-weighted distance, and give 0.27 eV to phonons, so the emission peaks at 1.49 eV. By the forces that set off that motion, the phonons' mean energy is 47 meV, and so the Huang–Rhys factor is 5.7. That makes the band 0.26 eV wide at half its height in the cold, and 0.31 eV at 300 K. The two states' parabolas cross 2.1 eV up, which is the classical barrier to capture without light. Any error in HSE06's gap passes into these energies. This capture is at the level (+5/+4), 1.06 eV above the valence-band top and 1.75 eV below the conduction-band bottom. That isn't among the levels above, since the state at a charge of +4 misses being stable by 0.23 eV where it comes nearest. In that state, with one unpaired electron and 77% of the atoms' spin on six O and one Bi, it has 6 O at 2.29 Å.", "At a charge of +5 and +3 at least one starting structure didn't settle, or rearranged the whole cell, and is left out. At a charge of +5 the correction for the cell's size is 4.1 eV. It takes the charge as a point, and hasn't been tested here at so high a charge, so what rests on that state is less sure than usual.", "These further numbers aren't settled. With a calculated band mass of 0.47 free-electron masses, a hydrogen-like model would bind the electron at a charge of 0 by roughly 0.051 eV.", "At a charge of +5, but for the move of the valence-band top to HSE06's, holes are bound hardly more deeply than in the perfect crystal, if at all, and may lie on the host. So that charge isn't counted. Whether a charge more positive than +3 is stable isn't known, since that turns on an energy that this method can't give. No charge more negative than +1 was calculated. The defect may rearrange again to take more carriers, so which of those are stable isn't known.", "These numbers aren't settled, and are only for information. With the Fermi level at the valence-band top, the formation energy came out at −5.89 eV at a charge of +5, −4.83 eV at +4 and 2.93 eV or less at 0. A bound isn't a run's energy, but that of the next charge with a weakly bound carrier added. Counted from the valence-band top, the runs put the level (+5/+3) at 0.83 eV.", "With the Fermi level near enough to the valence-band top its energy is below zero, so it would form until it had pushed the Fermi level back.", "The size correction reaches 2.3 eV, so the energy at a charge of +3 is less sure. Each charge's spin was chosen at a k-point that splits degenerate levels, and in PBEsol unless another came close there, so a higher one may be the true one. Only its likeliest places were calculated, so a lower one may have been missed. Only the nearest neighbours are listed, so longer bonds may be left out. In such a compound of Bi, HSE06's gap may be too wide as well as too narrow, and the levels' depths err with it. The edges' error also passes into the formation energies of charged states, and of those with a shallow or localised carrier.", "At some charges this defect may be lower with a carrier that traps itself beside it, since such a trap wasn't sought at every charge. So the values that this is likeliest to change aren't given, and the others are for the structures that were found.", "The remaining notes are on the crystal's structure and ground state.", "Learned potentials relaxed some other structures of this formula and put them higher, and DFT didn't calculate them, so one may still be lower."]}, "run_times": {"this_property": ["Our DFT code, HSE06 single point with band energies (9 atoms, 4×4×4 k-mesh, bands at 2 k-points): 25 s on 16 vCPUs (AMD EPYC).", "Our DFT code, r²SCAN single point with band energies (9 atoms, 5×5×5 k-mesh, bands at 4 k-points): 10 s on 4 vCPUs (AMD EPYC).", "Our DFT code, r²SCAN DFPT Γ-point phonons, permittivity and Born charges with their ground state (9 atoms, 5×5×5 k-mesh, further k-points of its own for the field's response): 27 s on 16 vCPUs (AMD EPYC).", "pydefect, finite-size charge corrections, 26 runs: 2 s each on 4 vCPUs, summing to 52 s.", "Our DFT code, r²SCAN single point, 6 runs (1 k-point): from 16 s (55 atoms, charged cell) to 26 s (55 atoms, spin-polarised, charged cell) on 4 vCPUs (Intel Xeon), summing to 2.2 min.", "Its runs, timed or not, include those on the perfect crystal, and any on an element, but not those behind its hull of competing phases."]}}